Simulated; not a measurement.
{"formula": "Y4Ni3Si", "space_group": "Pmm2", "property": "electric field gradients and quadrupole couplings", "method": {"name": "r²SCAN", "program": "our DFT code", "known_error": "In our tests on 74 crystals, 83 quadrupole couplings of various elements lay typically 10% from the measured ones, and within 25% four times in five, though small ones can be far off."}, "notes": ["The gradients are for atoms at rest. Vzz is the tensor's principal value of largest size. A coupling is the size of eQVzz/h, for the isotope's tabulated quadrupole moment Q (Stone, IAEA, INDC(NDS)-0833, 2021). A site's number counts its element's sites in the structure's order."], "caution": "Some of these results are doubtful; see the notes after them.", "values": {"sites": {"Y1": {"Vzz_1e21_V_per_m2": 3.33, "asymmetry": 0.16}, "Y2": {"Vzz_1e21_V_per_m2": 0.63, "asymmetry": 0.41}, "Y3": {"Vzz_1e21_V_per_m2": 2.52, "asymmetry": 0.95}, "Y4": {"Vzz_1e21_V_per_m2": 1.45, "asymmetry": 0.8}, "Ni1": {"Vzz_1e21_V_per_m2": 2.4, "asymmetry": 0.18, "Vzz_axis": "along a", "isotope": "61Ni", "quadrupole_coupling_size_MHz": 9.39, "highest_NQR_line_MHz": 4.72}, "Ni2": {"Vzz_1e21_V_per_m2": 2.59, "asymmetry": 0.32, "Vzz_axis": "along a", "isotope": "61Ni", "quadrupole_coupling_size_MHz": 10.2, "highest_NQR_line_MHz": 5.16}, "Ni3": {"Vzz_1e21_V_per_m2": 4.07, "asymmetry": 0.89, "Vzz_axis": "along a", "isotope": "61Ni", "quadrupole_coupling_size_MHz": 15.9, "highest_NQR_line_MHz": 8.95}, "Si": {"Vzz_1e21_V_per_m2": -1.17, "asymmetry": 0.07}}}, "structure": {"cell": {"a": 3.967, "b": 4.027, "c": 10.397}, "sites": [["Y", "1a", 0, 0, 0], ["Y", "1b", 0, 0.5, 0.2845], ["Y", "1c", 0.5, 0, 0.5005], ["Y", "1d", 0.5, 0.5, 0.7791], ["Ni", "1a", 0, 0, 0.7072], ["Ni", "1b", 0, 0.5, 0.5769], ["Ni", "1c", 0.5, 0, 0.2073], ["Si", "1d", 0.5, 0.5, 0.0752]], "relaxed_in": "r²SCAN", "starting_structure": "a calculated one from the Alexandria database"}, "ground_state": {"method": "r²SCAN", "program": "our DFT code", "energy_above_hull_meV_per_atom": 30, "magnetic_order": "none"}, "notes_on_the_results": {"notes": ["By Löwdin's projections, Ni1's d orbitals hold 8.91 electrons, and dxy + dx²−y² − (dxz + dyz)/2 − dz² is −0.03, with z along the axis of Vzz; Ni2's d orbitals hold 8.91 electrons, and dxy + dx²−y² − (dxz + dyz)/2 − dz² is −0.03, with z along the axis of Vzz; Ni3's d orbitals hold 8.87 electrons, and dxy + dx²−y² − (dxz + dyz)/2 − dz² is −0.04, with z along the axis of Vzz. These counts move charge from anions to cations, so they compare only between sites with like neighbours, and to about 0.03 electron. A positive imbalance makes Vzz more positive, but uneven p orbitals, which aren't counted, often outweigh it.", "The gradient at Ni1, Ni2 and Ni3 is less sure than the known error says. In our repeats of gradients over 0.3 × 10²¹ V/m² that passed our other checks, our DFT code's and VASP's sizes differed by over a quarter at 17 of 48 sites of Ni and 12 of 44 of Ir, against 4% of all others.", "At Y1, Y2, Y3, Y4 and Si, a coarser mesh of k-points may change the gradient by up to a quarter, or by 0.04 × 10²¹ V/m² where it is small.", "Where the asymmetry is near 1, Vzz's sign and axis say little."]}, "run_times": {"this_property": ["Our DFT code, r²SCAN single point with electric field gradients, 2 runs (8 atoms): 20 s (1,170 k-points) and 40 s (2,240 k-points) on 16 vCPUs (AMD EPYC).", "Our DFT code, r²SCAN single point (8 atoms, 528 k-points): 39 s on 4 vCPUs (AMD EPYC).", "Together these used 19 vCPU-minutes."]}}